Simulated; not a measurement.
{"formula": "Cs2KMoCl6", "space_group": "Fm-3m", "property": "magnetic ground state among collinear orders", "method": {"name": "r²SCAN+U+rVV10 (U = 2.7 eV on Mo)", "program": "dft", "known_error": "On oxides and halides with a U in our tests, it told rightly whether a magnet has a net moment or is an antiferromagnet in 158 of 184, missed measured ordered moments by 0.3 μB on average, and gave an order to 10 of 11 that really have none. Its competing phases and elements may have used any of our builds. Put on one zero, their energies agreed within 0.13 meV per atom in nine of ten, but about one magnetic run in fifty ended in another state."}, "notes": ["The moments are spins alone, and a site's is that within a sphere whose radius is about 0.4 of its atom's shortest bond. That holds only a third to three quarters of a 4d or 5d ion's spin."], "caution": "Some of these results are doubtful; see the notes after them.", "values": {"magnetic_order": "antiferromagnetic", "kind_of_order_is_decided_in_this_method": true, "net_moment_μB_per_formula_unit": 0.0, "site_moments_μB": {"Mo": [2.14, -2.14]}, "list_of_orders": [{"order": "the ground state's order (spins opposed in 2/3 of the Mo–Mo pairs at 7.60 Å)", "energy_meV_per_magnetic_atom": -1.6}, {"order": "spins opposed in half of the Mo–Mo pairs at 7.60 Å", "energy_meV_per_magnetic_atom": -1.3}, {"order": "parallel spins", "energy_meV_per_magnetic_atom": 0}, {"order": "no moments", "energy_meV_per_magnetic_atom": 3446}]}, "structure": {"cell": {"a": 10.754}, "sites": [["Cs", "8c", 0.25, 0.25, 0.25], ["K", "4a", 0, 0, 0], ["Mo", "4b", 0.5, 0.5, 0.5], ["Cl", "24e", 0.2711, 0, 0]], "relaxed_in": "r²SCAN+U+rVV10 (U = 2.7 eV on Mo)", "starting_structure": "a calculated one from the Materials Project"}, "ground_state": {"method": "r²SCAN+U+rVV10", "program": "dft", "energy_above_hull_meV_per_atom": 0}, "notes_on_the_results": {"notes": ["By their coarse meshes of k-points, the list's energies can be several meV off.", "Spins are opposed in 2/3 of the Mo–Mo pairs at 7.60 Å and in none at 10.75 Å. The spins form alternating (100) layers, 5.4 Å apart. With its spins parallel, the net moment is 3.00 μB per formula unit, which counts the spin outside the spheres too. The spins lie 7.6 Å or more apart and hardly couple, so they would be paramagnetic at all but the lowest temperatures.", "This is the lowest state found from four collinear starts. The list's distances and energies, per Mo, are from rougher runs with fewer k-points, on the structure relaxed from parallel spins. With the full k-points, and relaxed only where that promised a gain, this state lies 1.6 meV per Mo below parallel spins. Relaxing this order promised next to no gain, so its structure is the one to which the parallel start relaxed. In the list, the state at +3446 is a metal.", "The gap in r²SCAN+U+rVV10 may be too narrow, but a U on Mo or W can also open a gap in a crystal that is really a metal."]}}